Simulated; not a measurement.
{"formula": "ScOF", "space_group": "P2_1/c", "property": "lattice thermal conductivity", "of": {"temperature_K": 600}, "method": {"name": "the phonons' Boltzmann equation with three-phonon, four-phonon and isotope scattering, and wave-like tunnelling between branches, on forces from r²SCAN", "program": "The DFT code, phono3py 4.13 and FourPhonon 1.3, with our own scripts for the force constants", "known_error": "In our test of r²SCAN near 300 K on 7 crystals with such strongly damped phonons, it was typically a factor of 1.4 from the measured value, and mostly too low."}, "notes": ["The crystal is taken as perfectly ordered, and any mixing of its elements on one kind of site, as in a solid solution, would usually lower the conductivity, and greatly if their masses differ widely.", "The conductivity is a mean over directions, for the perfect lattice as it is at 0 K, whether or not that survives to this temperature.", "The force constants were fitted to the forces in 118 randomly displaced supercells, with Born charges found by perturbation theory with r²SCAN.", "The strongest bonds set the cubic forces' share, which says little of a loosely held atom.", "The carriers' medians are weighted by the heat that each mode carries, and that of the free path needn't be the product of the other two. These medians follow whichever modes still carry the heat, so more scattering can raise them.", "Branches are counted from the lowest at each wavevector.", "The phonons' mesh has 729 wavevectors, and a listed mode's share of the heat is that of all its equivalent wavevectors together. The modes nearest Γ also stand for the longer waves that the mesh misses, so their shares, and those of the lowest frequencies, depend on the mesh.", "Tunnelling between branches is in the conductivity, and is left out of the shares of the heat and of the medians.", "The grains' walls are taken to scatter every phonon. The values by axis within one grain have the bulk crystal's tunnelling.", "Wavevectors q are in the reciprocal axes of the conventional cell.", "The remaining notes are on the crystal's structure and ground state.", "The gap in r²SCAN is typically 20 to 30% too narrow, by our tests."], "caution": "Some of these results are doubtful; see the notes after them.", "structure": {"cell": {"a": 5.267, "b": 4.924, "c": 5.694, "beta": 91.53}, "sites": [["Sc", "4e", 0.2168, 0.0095, 0.3249], ["O", "4e", 0.0784, 0.2278, 0.5948], ["F", "4e", 0.4266, 0.7225, 0.1176]], "relaxed_in": "r²SCAN", "starting_structure": "a calculated one from the Materials Project"}, "values": {"conductivity_W_per_m_K": 3.5, "conductivity_by_axis_W_per_m_K": {"a": 3.4, "b": 3.2, "c": 3.8}, "principal_conductivities_W_per_m_K": [3.2, 3.2, 4.0], "isotopically_pure_conductivity_W_per_m_K": 3.5, "conductivity_in_100_nm_grains_W_per_m_K": 3.2, "conductivity_by_axis_within_one_100_nm_grain_W_per_m_K": {"a": 3.1, "b": 2.9, "c": 3.5}, "frequency_below_which_heat_is_carried_in_100_nm_grains_cm-1": {"50%": 119, "90%": 421}, "percent_of_heat_by_the_lowest_three_branches_in_100_nm_grains": 54, "lattice_thermal_diffusivity_mm2_per_s": 1.1, "isochoric_heat_capacity_MJ_per_m3_K": 3.16, "heat_carriers": {"median_free_path_nm": 3.3, "median_speed_km_per_s": 3.2, "median_lifetime_ps": 1.2, "percent_of_heat_capacity_that_carries_half_the_heat": 3.1}, "frequency_below_which_heat_is_carried_cm-1": {"50%": 108, "90%": 394}, "percent_of_heat_by_frequency_cm-1": {"0 to 100": 46, "100 to 200": 27, "200 to 300": 12, "300 to 400": 5, "400 to 500": 3, "500 to 600": 2, "over 600": 4}, "percent_of_heat_by_branch": {"1": 19, "2": 23, "3": 17, "4": 3, "5": 2, "6": 3, "7 to 36": 34}, "modes_that_carry_the_most_heat": [{"branch": 3, "at": "q = (0, 1/9, 0)", "equivalent_wavevectors": 2, "frequency_cm-1": 54, "speed_km_per_s": 6.9, "lifetime_ps": 7.3, "percent_of_heat": 2.1}, {"branch": 1, "at": "q = (1/9, 0, 0)", "equivalent_wavevectors": 2, "frequency_cm-1": 23, "speed_km_per_s": 4.3, "lifetime_ps": 18, "percent_of_heat": 1.8}, {"branch": 3, "at": "q = (1/9, 1/9, 0)", "equivalent_wavevectors": 4, "frequency_cm-1": 74, "speed_km_per_s": 6.5, "lifetime_ps": 3.2, "percent_of_heat": 1.3}, {"branch": 3, "at": "q = (1/9, 0, 0)", "equivalent_wavevectors": 2, "frequency_cm-1": 49, "speed_km_per_s": 6.6, "lifetime_ps": 5.0, "percent_of_heat": 1.2}, {"branch": 2, "at": "q = (0, 1/9, 1/9)", "equivalent_wavevectors": 4, "frequency_cm-1": 38, "speed_km_per_s": 4.1, "lifetime_ps": 7.4, "percent_of_heat": 1.2}, {"branch": 3, "at": "q = (0, 1/9, 1/9)", "equivalent_wavevectors": 4, "frequency_cm-1": 73, "speed_km_per_s": 6.8, "lifetime_ps": 2.7, "percent_of_heat": 1.2}, {"branch": 3, "at": "q = (0, 0, 1/9)", "equivalent_wavevectors": 2, "frequency_cm-1": 40, "speed_km_per_s": 6.6, "lifetime_ps": 5.5, "percent_of_heat": 1.1}, {"branch": 1, "at": "q = (1/9, 0, −1/9)", "equivalent_wavevectors": 2, "frequency_cm-1": 39, "speed_km_per_s": 4.4, "lifetime_ps": 12, "percent_of_heat": 1.1}], "heat_capacity_weighted_anharmonic_linewidth_percent_of_frequency": 4.3, "cubic_forces_at_classical_thermal_displacements_percent_of_harmonic": 22, "four_phonon_percent_of_heat_carrying_phonons_scattering": 12, "tunnelling_percent_of_conductivity": 23}, "ground_state": {"method": "r²SCAN", "program": "dft", "energy_above_hull_meV_per_atom": 70, "magnetic_order": "none"}, "notes_on_the_results": {"notes": ["The direction of the lowest principal value lies along b.", "The conductivity would be 11% higher without four-phonon scattering, and 1% lower in the relaxation-time approximation.", "Our own correction for the longest sound waves, which phono3py's mesh samples poorly, gives 7% of the conductivity.", "Tunnelling isn't calculated again for the mean values without four-phonon scattering, with one isotope of each element and in grains, but is held at 0.80 W/(m K).", "By the fitted force constants, the lowest optical mode at Γ is 115 cm⁻¹, with 36% of its kinetic energy on O, 33% on F and 31% on Sc; and the lowest mode of the waves that double the cell, at q = (1/2, 1/2, 0), is 84 cm⁻¹, with 59% of its kinetic energy on Sc, 23% on F and 18% on O.", "At 600 K its phonons are strongly damped. Heat then also shifts their frequencies, which is left out, and can change the value by a third or more.", "A separate calculation of its harmonic spectrum, by frozen waves, found no imaginary mode at its own wavevectors.", "The remaining notes are on the crystal's structure and ground state.", "The crystal lies 70 meV per atom above another structure of this formula, one from the Materials Project in space group P2_1/c too but with its atoms arranged differently."]}, "run_times": {"this_property": ["Drawing of randomly displaced supercells: 1 s on 4 vCPUs (AMD EPYC).", "r²SCAN single point, 58 runs: from 9 s (60 atoms, 6 k-points) to 20 s (60 atoms, 12 k-points) on 16 vCPUs (AMD EPYC), summing to 12 min.", "r²SCAN single point, 64 runs: from 13 s (48 atoms, 4 k-points) to 32 s (48 atoms, 2×2×2 k-mesh) on 4 vCPUs (AMD EPYC), summing to 22 min.", "r²SCAN DFPT permittivity and Born charges with their ground state (12 atoms, 72 k-points, further k-points of its own for the field's response): 8 s on 16 vCPUs (AMD EPYC).", "phono3py and FourPhonon, phonon Boltzmann transport with three-phonon scattering and randomly sampled four-phonon processes, after a fit of force constants to given forces (12 atoms, 729 three-phonon q-points): 5.1 min on 16 vCPUs (Intel Xeon).", "Together these used 6.0 vCPU-hours."]}}